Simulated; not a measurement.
{"series": "H, at the dangling bond that H110 leaves in a stack of SiO₂ on Si(001) (model 3), and in stacks of the same bonding, by the channel's share of Ge", "what_changes": "the channel's share of Ge", "about": "These values are gathered from the members' own records, and the series may have further members that aren't given here. A pair of members is compared in the methods that have both. The methods disagree on it if two put it in opposite orders, each by more than any stated margin, and it's otherwise too close to tell if one is within that margin. Signs are counted likewise. A percentage is null where the mean size is within the margin. Agreement between methods doesn't show that they're right.", "quantities": [{"quantity": "the binding energy against the free atoms or radicals, in eV, with the Fermi level at mid-gap in the material that each member names", "methods_and_checks": [{"for": ["0%: a dangling bond on Si, backed by three Si, with Si"], "about": "Plane-wave PAW DFT, with waves that fade out about a cutoff of 510 eV and end at 561, the one k-point (¼, ¼, ¼) and 0.01 eV of Gaussian smearing. The meta-GGA r²SCAN and the screened hybrid HSE06 each relaxed all the atoms, at a fixed lattice. The learned potential PET-MAD proposed the forms. Each defect is in its lowest held charge, and a group such as OH is whole unless a note says otherwise. A layer's band edges are calculated apart, in the same functional on a k-mesh, and lined up by the potential at its inner atoms. They are the bulk material's, and lack a thin layer's confinement, though a monolayer's are those of the lone sheet. A crystal's have r²SCAN's shift from spin–orbit coupling, which nothing else has, and a glass's lie in the tails of its bands. Against 10 measured activation energies of H₂'s reaction with dangling bonds and of the H's loss, with zero-point terms, HSE06 was 0.35 eV off on average (16% of their size). That missed our marks, but beat predicting no change between like cases. The others' mean misses were: HISS 0.36 eV (17%), r²SCAN 0.39 eV (18%). At the Si and Ge of a channel, its barriers counted from H₂ in the gas were on average 0.33 eV too low (21%), and its energies to free an H atom 0.48 eV too high (18%). Some of the measured barriers count from H₂ dissolved in the oxide, which could move that first error by 0.1 eV (6%) either way. Those are all in Si, SiGe, SiC or SiO₂, and no other material's, passivant's or step's energy was checked. r²SCAN's anharmonic X–H stretches were on average 2.6% from 12 measured ones, some of them on free surfaces. That failed our check, as it did no better between like cases than predicting no change. Against 10 measured levels of dangling bonds at Si and SiC under SiO₂, HSE06 was 0.58 eV off on average (28% of the gap). That failed our check, as it did no better between like cases than predicting no change. On Si its +1/0 levels were on average 0.31 eV too low (28%), and its 0/−1 levels 0.13 eV too high (12%). On SiC those of a C adatom over a second-layer C, which may not be the measured centre, were 2.01 eV too high (62%). Against 46 measured levels of main-group defects in bulk crystals, placed in the middle of such stacks' channels, HSE06 gave a value for 43, and was 0.13 eV off on average (7% of the gap). That missed our marks, but beat predicting no change between like cases. Against 24 measured levels of transition metals placed likewise, HSE06 was 0.18 eV off on average (13% of the gap). That passed our check. Against 9 measured levels in insulators, which are less surely assigned, HSE06 gave a value for 7, and was 0.54 eV off on average (8% of the insulator's calculated gap), mostly too low. That missed our marks, but beat predicting no change between like cases. Against 36 measured valence offsets at insulators, HSE06 was 0.73 eV off on average (36% of their size), mostly too low. That missed our marks, but beat predicting no change between like cases. HSE06's isotropic hyperfine couplings were a median of 22% from 9 measured ones. That missed our marks, but beat predicting no change between like cases. For SiO₂ on Si(001) (model 3), the HSE06 barrier for holes from Si into amorphous SiO₂, as a mean over its interfaces, is 0.69 eV (15%) under the median of 4 laboratories' measurements. For SiO₂ on Si(001) (model 3), the HSE06 barrier for electrons from the valence edge of Si into amorphous SiO₂, as a mean over its interfaces, is 0.55 eV (13%) under the median of 2 laboratories' measurements. On SiO₂ on Si(001) (model 3): The disorder of so small a cell leaves a built-in field of about 0.5 V/nm in the film, in HSE06, which shifts its levels with depth."}, {"for": ["25%: a dangling bond on Si, backed by three Si, with Si₀.₇₅Ge₀.₂₅"], "about": "Plane-wave PAW DFT, with waves that fade out about a cutoff of 510 eV and end at 561, the one k-point (¼, ¼, ¼) and 0.01 eV of Gaussian smearing. The meta-GGA r²SCAN and the screened hybrid HSE06 each relaxed all the atoms, at a fixed lattice. The learned potential PET-MAD proposed the forms. Each defect is in its lowest held charge, and a group such as OH is whole unless a note says otherwise. A layer's band edges are calculated apart, in the same functional on a k-mesh, and lined up by the potential at its inner atoms. They are the bulk material's, and lack a thin layer's confinement, though a monolayer's are those of the lone sheet. A crystal's have r²SCAN's shift from spin–orbit coupling, which nothing else has, and a glass's lie in the tails of its bands. Against 10 measured activation energies of H₂'s reaction with dangling bonds and of the H's loss, with zero-point terms, HSE06 was 0.35 eV off on average (16% of their size). That missed our marks, but beat predicting no change between like cases. The others' mean misses were: HISS 0.36 eV (17%), r²SCAN 0.39 eV (18%). At the Si and Ge of a channel, its barriers counted from H₂ in the gas were on average 0.33 eV too low (21%), and its energies to free an H atom 0.48 eV too high (18%). Some of the measured barriers count from H₂ dissolved in the oxide, which could move that first error by 0.1 eV (6%) either way. Those are all in Si, SiGe, SiC or SiO₂, and no other material's, passivant's or step's energy was checked. r²SCAN's anharmonic X–H stretches were on average 2.6% from 12 measured ones, some of them on free surfaces. That failed our check, as it did no better between like cases than predicting no change. Against 10 measured levels of dangling bonds at Si and SiC under SiO₂, HSE06 was 0.58 eV off on average (28% of the gap). That failed our check, as it did no better between like cases than predicting no change. On Si its +1/0 levels were on average 0.31 eV too low (28%), and its 0/−1 levels 0.13 eV too high (12%). On SiC those of a C adatom over a second-layer C, which may not be the measured centre, were 2.01 eV too high (62%). Against 46 measured levels of main-group defects in bulk crystals, placed in the middle of such stacks' channels, HSE06 gave a value for 43, and was 0.13 eV off on average (7% of the gap). That missed our marks, but beat predicting no change between like cases. Against 24 measured levels of transition metals placed likewise, HSE06 was 0.18 eV off on average (13% of the gap). That passed our check. Against 9 measured levels in insulators, which are less surely assigned, HSE06 gave a value for 7, and was 0.54 eV off on average (8% of the insulator's calculated gap), mostly too low. That missed our marks, but beat predicting no change between like cases. Against 36 measured valence offsets at insulators, HSE06 was 0.73 eV off on average (36% of their size), mostly too low. That missed our marks, but beat predicting no change between like cases. HSE06's isotropic hyperfine couplings were a median of 22% from 9 measured ones. That missed our marks, but beat predicting no change between like cases. On SiO₂ on strained Si₀.₇₅Ge₀.₂₅(001): The disorder of so small a cell leaves a built-in field of about 0.5 V/nm in the film, in HSE06, which shifts its levels with depth. The alloy's order has two planes of pure Si and two of half Ge in turn, which a trend with depth will follow. The three planes beside interface 2 have no Ge."}, {"for": ["50%: a dangling bond on Si, backed by two Si and one Ge, with Si₀.₅Ge₀.₅"], "about": "Plane-wave PAW DFT, with waves that fade out about a cutoff of 510 eV and end at 561, the one k-point (¼, ¼, ¼) and 0.01 eV of Gaussian smearing. The meta-GGA r²SCAN and the screened hybrid HSE06 each relaxed all the atoms, at a fixed lattice. The learned potential PET-MAD proposed the forms. Each defect is in its lowest held charge, and a group such as OH is whole unless a note says otherwise. A layer's band edges are calculated apart, in the same functional on a k-mesh, and lined up by the potential at its inner atoms. They are the bulk material's, and lack a thin layer's confinement, though a monolayer's are those of the lone sheet. A crystal's have r²SCAN's shift from spin–orbit coupling, which nothing else has, and a glass's lie in the tails of its bands. Against 10 measured activation energies of H₂'s reaction with dangling bonds and of the H's loss, with zero-point terms, HSE06 was 0.35 eV off on average (16% of their size). That missed our marks, but beat predicting no change between like cases. The others' mean misses were: HISS 0.36 eV (17%), r²SCAN 0.39 eV (18%). At the Si and Ge of a channel, its barriers counted from H₂ in the gas were on average 0.33 eV too low (21%), and its energies to free an H atom 0.48 eV too high (18%). Some of the measured barriers count from H₂ dissolved in the oxide, which could move that first error by 0.1 eV (6%) either way. Those are all in Si, SiGe, SiC or SiO₂, and no other material's, passivant's or step's energy was checked. r²SCAN's anharmonic X–H stretches were on average 2.6% from 12 measured ones, some of them on free surfaces. That failed our check, as it did no better between like cases than predicting no change. Against 10 measured levels of dangling bonds at Si and SiC under SiO₂, HSE06 was 0.58 eV off on average (28% of the gap). That failed our check, as it did no better between like cases than predicting no change. On Si its +1/0 levels were on average 0.31 eV too low (28%), and its 0/−1 levels 0.13 eV too high (12%). On SiC those of a C adatom over a second-layer C, which may not be the measured centre, were 2.01 eV too high (62%). Against 46 measured levels of main-group defects in bulk crystals, placed in the middle of such stacks' channels, HSE06 gave a value for 43, and was 0.13 eV off on average (7% of the gap). That missed our marks, but beat predicting no change between like cases. Against 24 measured levels of transition metals placed likewise, HSE06 was 0.18 eV off on average (13% of the gap). That passed our check. Against 9 measured levels in insulators, which are less surely assigned, HSE06 gave a value for 7, and was 0.54 eV off on average (8% of the insulator's calculated gap), mostly too low. That missed our marks, but beat predicting no change between like cases. Against 36 measured valence offsets at insulators, HSE06 was 0.73 eV off on average (36% of their size), mostly too low. That missed our marks, but beat predicting no change between like cases. HSE06's isotropic hyperfine couplings were a median of 22% from 9 measured ones. That missed our marks, but beat predicting no change between like cases. For SiO₂ on strained Si₀.₅Ge₀.₅(001), the HSE06 barrier for electrons from Si₀.₅Ge₀.₅ into amorphous SiO₂, as a mean over its interfaces, is 0.70 eV (23%) under one laboratory's measurement. On SiO₂ on strained Si₀.₅Ge₀.₅(001): The disorder of so small a cell leaves a built-in field of about 0.5 V/nm in the film, in HSE06, which shifts its levels with depth."}], "members": [{"member": "0%: a dangling bond on Si, backed by three Si, with Si", "HSE06": 3.36, "HISS": 3.43, "r²SCAN": 3.39}, {"member": "25%: a dangling bond on Si, backed by three Si, with Si₀.₇₅Ge₀.₂₅", "HSE06": 3.36, "HISS": 3.43, "r²SCAN": 3.38}, {"member": "50%: a dangling bond on Si, backed by two Si and one Ge, with Si₀.₅Ge₀.₅", "HSE06": 3.37, "HISS": 3.45, "r²SCAN": 3.39}], "agreement": {"margin": 0.05, "all methods": {"on_each_member's_sign": {"agree": 3, "disagree": 0}, "on_each_pair's_order": {"agree": 0, "disagree": 0, "too_close_to_tell": 3}}, "HISS against HSE06": {"on_each_member's_sign": {"agree": 3, "disagree": 0}, "on_each_pair's_order": {"agree": 0, "disagree": 0, "too_close_to_tell": 3}, "mean_difference": 0.0733, "mean_absolute_difference_as_percent_of_the_mean_size": 2.2, "mean_absolute_difference_in_changes_between_members_as_percent_of_their_mean_size": null}, "r²SCAN against HSE06": {"on_each_member's_sign": {"agree": 3, "disagree": 0}, "on_each_pair's_order": {"agree": 0, "disagree": 0, "too_close_to_tell": 3}, "mean_difference": 0.0233, "mean_absolute_difference_as_percent_of_the_mean_size": 0.7, "mean_absolute_difference_in_changes_between_members_as_percent_of_their_mean_size": null}}}, {"quantity": "the energy that passivation takes up, in eV, with atoms exchanged with their elements and the Fermi level at mid-gap in the material that each member names", "methods_and_checks": [{"for": ["0%: a dangling bond on Si, backed by three Si, with Si"], "about": "Plane-wave PAW DFT, with waves that fade out about a cutoff of 510 eV and end at 561, the one k-point (¼, ¼, ¼) and 0.01 eV of Gaussian smearing. The meta-GGA r²SCAN and the screened hybrid HSE06 each relaxed all the atoms, at a fixed lattice. The learned potential PET-MAD proposed the forms. Each defect is in its lowest held charge, and a group such as OH is whole unless a note says otherwise. A layer's band edges are calculated apart, in the same functional on a k-mesh, and lined up by the potential at its inner atoms. They are the bulk material's, and lack a thin layer's confinement, though a monolayer's are those of the lone sheet. A crystal's have r²SCAN's shift from spin–orbit coupling, which nothing else has, and a glass's lie in the tails of its bands. Against 10 measured activation energies of H₂'s reaction with dangling bonds and of the H's loss, with zero-point terms, HSE06 was 0.35 eV off on average (16% of their size). That missed our marks, but beat predicting no change between like cases. The others' mean misses were: HISS 0.36 eV (17%), r²SCAN 0.39 eV (18%). At the Si and Ge of a channel, its barriers counted from H₂ in the gas were on average 0.33 eV too low (21%), and its energies to free an H atom 0.48 eV too high (18%). Some of the measured barriers count from H₂ dissolved in the oxide, which could move that first error by 0.1 eV (6%) either way. Those are all in Si, SiGe, SiC or SiO₂, and no other material's, passivant's or step's energy was checked. r²SCAN's anharmonic X–H stretches were on average 2.6% from 12 measured ones, some of them on free surfaces. That failed our check, as it did no better between like cases than predicting no change. Against 10 measured levels of dangling bonds at Si and SiC under SiO₂, HSE06 was 0.58 eV off on average (28% of the gap). That failed our check, as it did no better between like cases than predicting no change. On Si its +1/0 levels were on average 0.31 eV too low (28%), and its 0/−1 levels 0.13 eV too high (12%). On SiC those of a C adatom over a second-layer C, which may not be the measured centre, were 2.01 eV too high (62%). Against 46 measured levels of main-group defects in bulk crystals, placed in the middle of such stacks' channels, HSE06 gave a value for 43, and was 0.13 eV off on average (7% of the gap). That missed our marks, but beat predicting no change between like cases. Against 24 measured levels of transition metals placed likewise, HSE06 was 0.18 eV off on average (13% of the gap). That passed our check. Against 9 measured levels in insulators, which are less surely assigned, HSE06 gave a value for 7, and was 0.54 eV off on average (8% of the insulator's calculated gap), mostly too low. That missed our marks, but beat predicting no change between like cases. Against 36 measured valence offsets at insulators, HSE06 was 0.73 eV off on average (36% of their size), mostly too low. That missed our marks, but beat predicting no change between like cases. HSE06's isotropic hyperfine couplings were a median of 22% from 9 measured ones. That missed our marks, but beat predicting no change between like cases. For SiO₂ on Si(001) (model 3), the HSE06 barrier for holes from Si into amorphous SiO₂, as a mean over its interfaces, is 0.69 eV (15%) under the median of 4 laboratories' measurements. For SiO₂ on Si(001) (model 3), the HSE06 barrier for electrons from the valence edge of Si into amorphous SiO₂, as a mean over its interfaces, is 0.55 eV (13%) under the median of 2 laboratories' measurements. On SiO₂ on Si(001) (model 3): The disorder of so small a cell leaves a built-in field of about 0.5 V/nm in the film, in HSE06, which shifts its levels with depth."}, {"for": ["25%: a dangling bond on Si, backed by three Si, with Si₀.₇₅Ge₀.₂₅"], "about": "Plane-wave PAW DFT, with waves that fade out about a cutoff of 510 eV and end at 561, the one k-point (¼, ¼, ¼) and 0.01 eV of Gaussian smearing. The meta-GGA r²SCAN and the screened hybrid HSE06 each relaxed all the atoms, at a fixed lattice. The learned potential PET-MAD proposed the forms. Each defect is in its lowest held charge, and a group such as OH is whole unless a note says otherwise. A layer's band edges are calculated apart, in the same functional on a k-mesh, and lined up by the potential at its inner atoms. They are the bulk material's, and lack a thin layer's confinement, though a monolayer's are those of the lone sheet. A crystal's have r²SCAN's shift from spin–orbit coupling, which nothing else has, and a glass's lie in the tails of its bands. Against 10 measured activation energies of H₂'s reaction with dangling bonds and of the H's loss, with zero-point terms, HSE06 was 0.35 eV off on average (16% of their size). That missed our marks, but beat predicting no change between like cases. The others' mean misses were: HISS 0.36 eV (17%), r²SCAN 0.39 eV (18%). At the Si and Ge of a channel, its barriers counted from H₂ in the gas were on average 0.33 eV too low (21%), and its energies to free an H atom 0.48 eV too high (18%). Some of the measured barriers count from H₂ dissolved in the oxide, which could move that first error by 0.1 eV (6%) either way. Those are all in Si, SiGe, SiC or SiO₂, and no other material's, passivant's or step's energy was checked. r²SCAN's anharmonic X–H stretches were on average 2.6% from 12 measured ones, some of them on free surfaces. That failed our check, as it did no better between like cases than predicting no change. Against 10 measured levels of dangling bonds at Si and SiC under SiO₂, HSE06 was 0.58 eV off on average (28% of the gap). That failed our check, as it did no better between like cases than predicting no change. On Si its +1/0 levels were on average 0.31 eV too low (28%), and its 0/−1 levels 0.13 eV too high (12%). On SiC those of a C adatom over a second-layer C, which may not be the measured centre, were 2.01 eV too high (62%). Against 46 measured levels of main-group defects in bulk crystals, placed in the middle of such stacks' channels, HSE06 gave a value for 43, and was 0.13 eV off on average (7% of the gap). That missed our marks, but beat predicting no change between like cases. Against 24 measured levels of transition metals placed likewise, HSE06 was 0.18 eV off on average (13% of the gap). That passed our check. Against 9 measured levels in insulators, which are less surely assigned, HSE06 gave a value for 7, and was 0.54 eV off on average (8% of the insulator's calculated gap), mostly too low. That missed our marks, but beat predicting no change between like cases. Against 36 measured valence offsets at insulators, HSE06 was 0.73 eV off on average (36% of their size), mostly too low. That missed our marks, but beat predicting no change between like cases. HSE06's isotropic hyperfine couplings were a median of 22% from 9 measured ones. That missed our marks, but beat predicting no change between like cases. On SiO₂ on strained Si₀.₇₅Ge₀.₂₅(001): The disorder of so small a cell leaves a built-in field of about 0.5 V/nm in the film, in HSE06, which shifts its levels with depth. The alloy's order has two planes of pure Si and two of half Ge in turn, which a trend with depth will follow. The three planes beside interface 2 have no Ge."}, {"for": ["50%: a dangling bond on Si, backed by two Si and one Ge, with Si₀.₅Ge₀.₅"], "about": "Plane-wave PAW DFT, with waves that fade out about a cutoff of 510 eV and end at 561, the one k-point (¼, ¼, ¼) and 0.01 eV of Gaussian smearing. The meta-GGA r²SCAN and the screened hybrid HSE06 each relaxed all the atoms, at a fixed lattice. The learned potential PET-MAD proposed the forms. Each defect is in its lowest held charge, and a group such as OH is whole unless a note says otherwise. A layer's band edges are calculated apart, in the same functional on a k-mesh, and lined up by the potential at its inner atoms. They are the bulk material's, and lack a thin layer's confinement, though a monolayer's are those of the lone sheet. A crystal's have r²SCAN's shift from spin–orbit coupling, which nothing else has, and a glass's lie in the tails of its bands. Against 10 measured activation energies of H₂'s reaction with dangling bonds and of the H's loss, with zero-point terms, HSE06 was 0.35 eV off on average (16% of their size). That missed our marks, but beat predicting no change between like cases. The others' mean misses were: HISS 0.36 eV (17%), r²SCAN 0.39 eV (18%). At the Si and Ge of a channel, its barriers counted from H₂ in the gas were on average 0.33 eV too low (21%), and its energies to free an H atom 0.48 eV too high (18%). Some of the measured barriers count from H₂ dissolved in the oxide, which could move that first error by 0.1 eV (6%) either way. Those are all in Si, SiGe, SiC or SiO₂, and no other material's, passivant's or step's energy was checked. r²SCAN's anharmonic X–H stretches were on average 2.6% from 12 measured ones, some of them on free surfaces. That failed our check, as it did no better between like cases than predicting no change. Against 10 measured levels of dangling bonds at Si and SiC under SiO₂, HSE06 was 0.58 eV off on average (28% of the gap). That failed our check, as it did no better between like cases than predicting no change. On Si its +1/0 levels were on average 0.31 eV too low (28%), and its 0/−1 levels 0.13 eV too high (12%). On SiC those of a C adatom over a second-layer C, which may not be the measured centre, were 2.01 eV too high (62%). Against 46 measured levels of main-group defects in bulk crystals, placed in the middle of such stacks' channels, HSE06 gave a value for 43, and was 0.13 eV off on average (7% of the gap). That missed our marks, but beat predicting no change between like cases. Against 24 measured levels of transition metals placed likewise, HSE06 was 0.18 eV off on average (13% of the gap). That passed our check. Against 9 measured levels in insulators, which are less surely assigned, HSE06 gave a value for 7, and was 0.54 eV off on average (8% of the insulator's calculated gap), mostly too low. That missed our marks, but beat predicting no change between like cases. Against 36 measured valence offsets at insulators, HSE06 was 0.73 eV off on average (36% of their size), mostly too low. That missed our marks, but beat predicting no change between like cases. HSE06's isotropic hyperfine couplings were a median of 22% from 9 measured ones. That missed our marks, but beat predicting no change between like cases. For SiO₂ on strained Si₀.₅Ge₀.₅(001), the HSE06 barrier for electrons from Si₀.₅Ge₀.₅ into amorphous SiO₂, as a mean over its interfaces, is 0.70 eV (23%) under one laboratory's measurement. On SiO₂ on strained Si₀.₅Ge₀.₅(001): The disorder of so small a cell leaves a built-in field of about 0.5 V/nm in the film, in HSE06, which shifts its levels with depth."}], "members": [{"member": "0%: a dangling bond on Si, backed by three Si, with Si", "HSE06": -1.1, "HISS": -1.17, "r²SCAN": -1.05}, {"member": "25%: a dangling bond on Si, backed by three Si, with Si₀.₇₅Ge₀.₂₅", "HSE06": -1.09, "HISS": -1.16, "r²SCAN": -1.04}, {"member": "50%: a dangling bond on Si, backed by two Si and one Ge, with Si₀.₅Ge₀.₅", "HSE06": -1.11, "HISS": -1.18, "r²SCAN": -1.05}], "agreement": {"margin": 0.05, "all methods": {"on_each_member's_sign": {"agree": 3, "disagree": 0}, "on_each_pair's_order": {"agree": 0, "disagree": 0, "too_close_to_tell": 3}}, "HISS against HSE06": {"on_each_member's_sign": {"agree": 3, "disagree": 0}, "on_each_pair's_order": {"agree": 0, "disagree": 0, "too_close_to_tell": 3}, "mean_difference": -0.07, "mean_absolute_difference_as_percent_of_the_mean_size": 6.4, "mean_absolute_difference_in_changes_between_members_as_percent_of_their_mean_size": null}, "r²SCAN against HSE06": {"on_each_member's_sign": {"agree": 3, "disagree": 0}, "on_each_pair's_order": {"agree": 0, "disagree": 0, "too_close_to_tell": 3}, "mean_difference": 0.0533, "mean_absolute_difference_as_percent_of_the_mean_size": 4.8, "mean_absolute_difference_in_changes_between_members_as_percent_of_their_mean_size": null}}}]}